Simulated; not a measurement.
{"formula": "Ag3MnCl8", "space_group": "C2/m", "property": "band gap", "method": {"name": "HSE06, without phonons or spin–orbit coupling", "program": "dft", "known_error": "In our tests on 44 magnetic insulators of 3d metals, HSE06 missed the measured gap, mostly an edge of absorption, by 0.7 eV on average, and was usually too wide."}, "notes": ["Whether the gap is direct is judged in the zone of the magnetic cell, which is twice as large as the crystal's primitive cell and folds its bands.", "HSE06 can hold up moments and open a false gap in a compound that is really a metal, as many with one d electron or a mixed valence are.", "The remaining notes are on the crystal's structure and ground state.", "r²SCAN+U+rVV10 can choose the wrong magnetic order, or give one to a crystal that really has none."], "caution": "The crystal's structure or ground state is in some doubt; see the notes after the results.", "structure": {"cell": {"a": 12.891, "b": 7.17, "c": 6.868, "beta": 117.37}, "sites": [["Ag", "2a", 0, 0, 0], ["Ag", "4f", 0.25, 0.25, 0.5], ["Mn", "2b", 0, 0.5, 0], ["Cl", "4i", 0.2613, 0, 0.2669], ["Cl", "4i", 0.2696, 0, 0.7729], ["Cl", "8j", 0.0079, 0.2459, 0.7592]], "relaxed_in": "r²SCAN+U+rVV10 (U = 1.7 eV on Mn)", "starting_structure": "a calculated one from the Alexandria database"}, "values": {"band_gap_eV": 0.64, "gap_type": "indirect", "least_direct_gap_eV": 0.97, "sizes_of_the_largest_moments_within_atomic_spheres_μB": {"Mn": 4.47, "Ag": 0.41, "Cl": 0.26}}, "ground_state": {"method": "r²SCAN+U+rVV10", "program": "dft", "energy_above_hull_meV_per_atom": 18, "band_gap_eV": 0.0, "magnetic_order": "antiferromagnetic"}, "notes_on_the_results": {"notes": ["The structure was relaxed as a metal's, since r²SCAN+U+rVV10 leaves it no gap.", "The remaining notes are on the crystal's structure and ground state.", "The crystal comes out as a metal with its U, which suits insulators: a U favours moments, and an order of charges or orbitals that would open a gap can be missed."]}, "run_times": {"this_property": ["HSE06 single point with band energies, 3 runs (24 atoms, 30 k-points, spin-polarised): from 1.8 min to 2.4 min (both of those: bands at 7 k-points) on 32 vCPUs (Intel Xeon), summing to 6.4 min.", "PBEsol+U single point, 2 runs (24 atoms, 9 k-points, spin-polarised): 11 to 12 s each on 4 vCPUs (Intel Xeon).", "PBEsol+U search for the lowest filling of the orbitals (24 atoms, 9 k-points, spin-polarised, light settings): 18 s on 4 vCPUs (Intel Xeon).", "Together these used 3.4 vCPU-hours."]}}